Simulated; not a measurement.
{"material": "amorphous Bi₄₄Ge₅Te₅₁ oxide", "nominal_atomic_percent": {"Bi": 15.83, "Ge": 1.8, "O": 64.03, "Te": 18.35}, "how_its_cells_were_made": "The learned potential PET-MAD-S 1.6 cooled 6 melts of about 101 atoms (starting temperature 3500 to 4200 K) at 77 to 92 K/ps, with its pressure corrected to DFT's, to 45% of their starting temperature, and then to 300 K in a few ps. VASP, in r²SCAN+rVV10 without spin, then relaxed each glass's atoms and volume at 0 K. Springs kept the hot anions from pairing. So fast a quench leaves more disorder than a real glass has, and the composition may really crystallise or unmix.", "cell": "Number 2 of 6. One cell's values scatter about the glass's.", "atoms_in_the_cell": {"Bi": 16, "Ge": 2, "O": 66, "Te": 19}, "structure": {"method": "A learned potential's quench, last relaxed in r²SCAN+rVV10 by our DFT code.", "cubic_cell_side_angstrom": 11.931, "positions_angstrom": {"Bi": [[0.89, 2.37, 5.21], [3.67, 1.17, 2.1], [9.79, 4.68, 4.66], [11.04, 8.68, 0.54], [9.15, 11.03, 9.77], [2.76, 9.32, 0.82], [5.86, 8.39, 7.41], [2.58, 6.35, 6.34], [2.17, 2.75, 9.34], [6.06, 3.04, 11.44], [11.73, 7.8, 3.6], [7.91, 8.95, 3.56], [0.58, 5.41, 11.6], [6.86, 2.14, 7.87], [6.31, 6.87, 11.33], [9.63, 3.0, 10.1]], "Ge": [[4.87, 7.83, 4.42], [9.62, 2.09, 6.58]], "O": [[11.63, 7.16, 9.2], [7.58, 5.2, 5.03], [3.81, 3.08, 0.78], [8.95, 11.77, 2.0], [4.64, 10.09, 7.91], [1.94, 7.79, 4.25], [1.45, 8.33, 10.89], [6.91, 1.34, 0.97], [5.35, 5.4, 1.04], [5.0, 6.1, 4.06], [6.73, 10.91, 10.99], [2.04, 11.07, 7.01], [0.36, 9.81, 4.19], [11.39, 3.77, 6.33], [5.83, 1.34, 5.64], [7.57, 2.46, 9.88], [6.43, 8.35, 5.07], [10.64, 4.25, 0.31], [5.49, 4.93, 10.05], [1.24, 4.37, 1.42], [4.45, 11.09, 0.63], [9.03, 4.57, 2.63], [0.63, 3.58, 10.46], [1.03, 1.99, 7.69], [5.24, 0.03, 3.24], [4.4, 5.85, 7.64], [7.43, 6.9, 2.77], [7.35, 11.01, 4.69], [4.04, 0.75, 8.09], [2.89, 5.66, 11.87], [4.6, 7.43, 10.12], [11.25, 10.83, 10.61], [11.01, 0.97, 6.41], [5.76, 8.68, 0.51], [1.89, 11.03, 11.78], [1.19, 0.79, 9.89], [0.84, 8.26, 1.73], [3.12, 1.38, 5.48], [2.35, 7.47, 8.31], [9.23, 8.82, 5.26], [0.15, 6.42, 6.41], [9.28, 8.86, 10.4], [4.13, 8.86, 3.24], [11.49, 10.91, 1.35], [1.78, 2.14, 2.87], [9.22, 2.7, 4.97], [7.21, 7.49, 9.3], [8.23, 3.57, 0.24], [2.34, 10.62, 2.54], [1.58, 4.68, 7.99], [4.78, 1.53, 10.47], [10.48, 1.09, 9.05], [9.08, 3.27, 7.77], [10.12, 10.21, 7.96], [11.29, 1.1, 3.16], [8.33, 0.9, 6.94], [10.07, 9.0, 2.48], [2.51, 3.93, 5.24], [4.55, 2.79, 3.48], [7.61, 9.77, 7.41], [10.72, 6.59, 1.35], [4.01, 8.07, 5.94], [6.57, 0.18, 8.72], [9.58, 1.25, 11.62], [11.69, 3.75, 3.61], [9.31, 5.99, 10.36]], "Te": [[0.21, 2.82, 2.03], [9.23, 5.39, 0.88], [9.11, 7.41, 9.17], [6.21, 10.5, 0.81], [0.35, 0.13, 11.61], [4.17, 2.94, 5.32], [0.08, 0.36, 8.1], [8.72, 1.79, 1.29], [9.01, 10.45, 6.37], [0.99, 8.53, 9.09], [5.0, 11.75, 9.69], [10.57, 11.3, 2.99], [6.69, 5.29, 3.4], [2.35, 9.69, 4.2], [3.57, 4.84, 1.5], [11.7, 5.12, 7.68], [3.81, 11.41, 6.66], [6.74, 0.75, 4.11], [3.89, 5.8, 9.47]]}}, "density": {"method": "The volume that VASP's r²SCAN+rVV10 gave after the learned potential's quench.", "known_error": "It was 4% from the measured density (root mean square) in 45 oxide glasses and dense films.", "g_per_cm3": 6.81}, "thermal_conductivity": {"method": "Calculated by the harmonic theory of Allen and Feldman, in r²SCAN+rVV10 without spin, by our plane-wave PAW DFT code. That relaxed the cell's atoms again at its volume, to 0.003 eV/Å, and found its force constants by perturbation theory, at 500 eV and Γ. They were interpolated to 4×4×4 wavevectors, with the long-ranged forces of the Born charges. A mode's diffusivity sums its couplings to the others by the heat flux, and we gave that sum's delta function a Gaussian's standard deviation of 0.8 meV, which is four spacings of the lower half of the modes. The modes have Bose–Einstein statistics, and the structure is frozen at every temperature. Anharmonicity, the long free paths of sound waves, any electrons' heat and a film's interfaces are left out.", "known_error": "It usually reads low, and it failed its check on films. For about 55 bulk oxide glasses at room temperature, it gave a median 0.8 of the measured value, and 0.65 to 1.1 for eight in ten. About a quarter of those were measured as diffusivities, which we multiplied by our own heat capacities. For 19 oxide and nitride films the median was 0.8 too, but that range was 0.5 to 1.6, and it predicted the changes between one laboratory's films no better than assuming none. In–Zn and In–Ga–Zn oxides read 0.45 to 0.75, and no oxide of Hf or Zr could be checked. Other temperatures are nearly unchecked, and the cold values can be much lower still, as Si₃N₄'s was at 100 K.", "at_300_k_w_per_m_k": 0.471, "along_x_y_and_z_at_300_k_w_per_m_k": [0.499, 0.455, 0.459], "by_temperature_w_per_m_k": {"100 K": 0.277, "150 K": 0.353, "200 K": 0.406, "250 K": 0.444, "300 K": 0.471, "400 K": 0.504, "500 K": 0.523, "600 K": 0.534}}, "dielectric_response": {"method": "Perturbation theory in r²SCAN+rVV10 by our DFT code, on a shifted 2×2×2 mesh, with the ions' part from the harmonic modes at Γ. One soft mode can dominate that part in a cell.", "known_error": "These weren't themselves checked against measurements. In 356 oxide cells both constants were a median 2% above those of a method in VASP, whose static constant erred by about 25% against measured oxides. That one was 1.6 to 1.8 times too high for five of nine films with much La or Zr, and only 0.4 to 0.6 of the four highest measured constants, those of Nb₂O₅, SrTa₂O₆, LaLuO₃ and a bismuth borate.", "electronic_dielectric_constant": 4.74, "static_dielectric_constant": 26.3, "mean_born_charges_e": {"Bi": 4.35, "Ge": 3.51, "O": -2.31, "Te": 4.01}}, "run_times": ["r²SCAN+rVV10 relaxation, perturbation theory with a field and Allen–Feldman sums in our DFT code (103 atoms): 909 s on 16 vCPUs (AMD EPYC)."]}